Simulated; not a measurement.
{"formula": "AgAl2", "space_group": "P3m1", "property": "electric field gradients and quadrupole couplings", "method": {"name": "r²SCAN", "program": "dft", "known_error": "In our tests on 74 crystals, 83 quadrupole couplings of various elements lay typically 10% from the measured ones, and within 25% four times in five, though small ones can be far off."}, "notes": ["The gradients are for atoms at rest. Vzz is the tensor's principal value of largest size. A coupling is the size of eQVzz/h, for the isotope's tabulated quadrupole moment Q (Stone, IAEA, INDC(NDS)-0833, 2021). A site's number counts its element's sites in the structure's order."], "caution": "Some of these results are doubtful; see the notes after them.", "structure": {"cell": {"a": 5.753, "c": 6.85}, "sites": [["Ag", "1a", 0, 0, 0], ["Ag", "3d", 0.1671, 0.8329, 0.3512], ["Al", "1b", "1/3", "2/3", 0.6817], ["Al", "1c", "2/3", "1/3", 0.3446], ["Al", "3d", 0.4992, 0.5008, 0.0151], ["Al", "3d", 0.8311, 0.1689, 0.6805]], "relaxed_in": "r²SCAN", "starting_structure": "a calculated one from the Alexandria database"}, "values": {"sites": {"Ag1": {"Vzz_1e21_V_per_m2": -2.33, "asymmetry": 0.0}, "Ag2": {"Vzz_1e21_V_per_m2": -1.67, "asymmetry": 0.98}, "Al1": {"Vzz_1e21_V_per_m2": -0.16, "asymmetry": 0.0, "Vzz_axis": "along c", "isotope": "27Al", "quadrupole_coupling_size_MHz": 0.57, "highest_NQR_line_MHz": 0.171}, "Al2": {"Vzz_1e21_V_per_m2": -0.78, "asymmetry": 0.0, "Vzz_axis": "along c", "isotope": "27Al", "quadrupole_coupling_size_MHz": 2.77, "highest_NQR_line_MHz": 0.832}, "Al3": {"Vzz_1e21_V_per_m2": 0.6, "asymmetry": 0.57, "Vzz_axis": "at right angles to c (towards a neighbouring Ag)", "isotope": "27Al", "quadrupole_coupling_size_MHz": 2.14, "highest_NQR_line_MHz": 0.609}, "Al4": {"Vzz_1e21_V_per_m2": -0.3, "asymmetry": 0.74, "Vzz_axis": "at 33° to its shortest bond (to Ag)", "isotope": "27Al", "quadrupole_coupling_size_MHz": 1.06, "highest_NQR_line_MHz": 0.292}}}, "ground_state": {"method": "r²SCAN", "program": "dft", "energy_above_hull_meV_per_atom": 35, "magnetic_order": "none"}, "notes_on_the_results": {"notes": ["At Al3, a coarser mesh of k-points changes the gradient by 5%.", "At Al4, a coarser mesh of k-points changes the gradient by 16%.", "By Löwdin's projections, Al2's p orbital along the axis of Vzz holds 0.71 electrons, and the two across it 0.82 each on average; Al3's p orbital along the axis of Vzz holds 0.79 electrons, and the two across it 0.73 each on average; Al4's p orbital along the axis of Vzz holds 0.81 electrons, and the two across it 0.71 each on average. These counts move charge from anions to cations, so they compare only between sites with like neighbours, and to about 0.03 electron. In our tests an imbalance of under 0.2 electron followed the gradient poorly.", "At Ag1 and Ag2, a coarser mesh of k-points may change the gradient by up to a quarter, or by 0.04 × 10²¹ V/m² where it is small.", "Where the asymmetry is near 1, Vzz's sign and axis say little.", "The remaining notes are on the crystal's structure and ground state.", "Another structure of this formula, one from Alexandria in space group P-3m1, lies 32 meV per atom below the crystal."]}, "run_times": {"this_property": ["r²SCAN single point with electric field gradients (12 atoms, 1,152 k-points): 16 s on 16 vCPUs (Intel Xeon).", "r²SCAN single point with electric field gradients (12 atoms, 486 k-points): 41 s on 4 vCPUs (Intel Xeon).", "r²SCAN single point (12 atoms, 486 k-points): 55 s on 4 vCPUs (Intel Xeon).", "Together these used 11 vCPU-minutes."]}}